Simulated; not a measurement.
{"formula": "AlVO3", "space_group": "Pnma", "property": "relaxed structure and formation energy", "method": {"name": "r²SCAN+U (U = 1 eV on V)", "program": "dft", "known_error": "On oxides and halides with a U in our tests, it missed measured formation enthalpies by 0.03 eV per atom and volumes by 1% on average. Its competing phases and elements may have used one too. Put on one zero, their energies agreed within 0.13 meV per atom in nine of ten, but about one magnetic run in fifty ended in another state."}, "notes": ["A learned potential took the relaxation's first steps, and DFT finished it. No distortion of lower symmetry was looked for, except any that an order of spins or orbitals brings, so the crystal may be unstable against one.", "The hull is built from a list of measured and predicted phases of these elements, in the same method. Most of those were relaxed by a learned potential and then loosely by DFT, which in a few left the potential's cell as it was.", "The energies of the metals with a U, and of O₂, F₂ and Cl₂, each have a shift that is fitted to measured formation enthalpies.", "A label such as O1 counts that element's sites, in the structure's order.", "The formation energy is relative to fcc Al, V's fitted energy and O₂'s fitted energy.", "The relaxed crystal is itself among the listed phases, one from the Materials Project.", "In our tests on oxides, the gap in r²SCAN with a U missed measured ones by 0.5 eV on average, and was about as often too wide as too narrow.", "r²SCAN+U can choose the wrong magnetic order, or give one to a crystal that really has none."], "caution": "Some of these results are doubtful; see the notes after them.", "structure": {"cell": {"a": 5.159, "b": 6.901, "c": 4.992}, "sites": [["Al", "4a", 0, 0, 0], ["V", "4c", 0.0578, 0.25, 0.4908], ["O", "4c", 0.4349, 0.25, 0.3864], ["O", "8d", 0.1733, 0.5548, 0.3329]], "relaxed_in": "r²SCAN+U (U = 1 eV on V)", "before_relaxation": {"source": "a calculated one from the Open Quantum Materials Database", "space_group": "Pnma", "cell": {"a": 5.175, "b": 6.935, "c": 4.981}, "sites": [["Al", "4a", 0, 0, 0], ["V", "4c", 0.0603, 0.25, 0.4945], ["O", "4c", 0.4395, 0.25, 0.3879], ["O", "8d", 0.1758, 0.5544, 0.3314]]}}, "values": {"formation_energy_eV_per_atom": -2.868, "energy_above_hull_meV_per_atom": 88, "band_gap_eV": 1.71, "gap_is_direct": false, "least_direct_gap_eV": 1.85, "density_g_per_cm3": 4.71, "volume_Å3_per_atom": 8.89, "magnetic_order": "ferromagnetic", "kind_of_order_is_decided_in_this_method": true, "net_moment_μB_per_formula_unit": 2.0, "dimensions_of_bonding": 3, "is_polar": false, "nearest_neighbours_Å": {"Al–O": 1.85, "V–O": 1.99}, "neighbours": {"Al": "6 O (2 at 1.85 and 4 at 1.92 Å) [AlO₆ octahedron, angles 84 to 96°]", "V": "8 O (4 at 1.99 to 2.01 and 4 at 2.32 to 2.58 Å)", "O1": "2 Al at 1.85 Å and 2 V at 1.99 and 2.01 Å", "O2": "2 Al at 1.92 Å and 3 V (1 at 2.00, 1 at 2.32 and 1 at 2.58 Å)"}, "shortest_distances_of_other_pairs_Å": {"Al–V": 2.86, "Al–Al": 3.45, "V–V": 3.5}, "lowest_mixture_of_other_formulas": [{"formula": "Al2O3", "space_group": "R-3c", "share_of_atoms": 0.5, "formation_energy_eV_per_atom": -3.397, "structure_is_from": "the Materials Project"}, {"formula": "V2O3", "space_group": "C2/c", "share_of_atoms": 0.5, "formation_energy_eV_per_atom": -2.517, "structure_is_from": "the Materials Project"}], "energy_above_that_mixture_meV_per_atom": 88}, "notes_on_the_results": {"notes": ["Through its 6 O, Al shares faces with 2 V, edges with 4 V, and corners with 6 Al (Al–O–Al 138°) and 2 V. Through its 8 O, V shares faces with 2 Al, edges with 4 Al and 4 V, and corners with 2 Al and 6 V.", "Another structure of this formula, one from the Materials Project in space group R-3, lies 65 meV per atom below the crystal. That structure has a formation energy of −2.934 eV per atom and 9.3 Å³ per atom, and is listed with 10 atoms in its primitive cell. On its own mesh of k-points, that structure's gap is 1.4 eV in r²SCAN+U (a full calculation may find another magnetic order, and a gap that differs by about 1 eV).", "The gap depends on the magnetic order: on the k-points of the final runs in r²SCAN+U, an order with opposed spins at +5.8 meV per V has a gap about 0.3 eV wider than the given order's.", "Occupations of the d shells' natural orbitals, out of 1 for each spin, with U = 1 eV on V: V, majority 0.99, 0.98, 0.26, 0.22, 0.19 and minority 0.19, 0.17, 0.13, 0.07, 0.06.", "The electrons with a U may settle in several states, and this is the lowest that a search found in this cell.", "The band gap is indirect, from the zone-boundary point k = (0, 0.5, 0.5) to Γ. Both edges of the gap belong to the majority spin. The least direct gap within one spin lies at a point near k = (0, 0, 0.19). Here k is in the reciprocal axes of the conventional cell."]}, "run_times": {"relaxation_and_ground_state": ["The learned potential PET-OMat, first guess at the structure, which DFT may not use (20 atoms): 8 s on 4 vCPUs (Intel Xeon).", "r²SCAN+U single point, 10 runs (20 atoms): from 9 s (36 k-points, spin-polarised, light settings) to 25 s (72 k-points, spin-polarised, light settings) on 4 vCPUs (AMD EPYC), summing to 2.8 min.", "r²SCAN+U single point, 11 runs (spin-polarised): from 10 s (40 atoms, 32 k-points, light settings) to 26 s (40 atoms, 120 k-points) on 16 vCPUs (AMD EPYC), summing to 2.6 min.", "r²SCAN+U search for the lowest filling of the orbitals, 2 runs (20 atoms, 3×3×3 k-mesh, spin-polarised, light settings): 10 to 12 s each on 4 vCPUs (AMD EPYC).", "r²SCAN+U relaxation (20 atoms, 72 k-points, spin-polarised, 7 steps): 15 s on 16 vCPUs (AMD EPYC).", "r²SCAN+U single point with band energies, 3 runs (20 atoms, 240 k-points, spin-polarised): from 13 s (bands at 13 k-points) to 19 s (bands at 90 k-points) on 16 vCPUs (AMD EPYC), summing to 49 s.", "Together these used 71 vCPU-minutes."]}}